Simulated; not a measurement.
{"formula": "C18H17N3S2", "space_group": "P2_1", "property": "orbital make-up of the electronic states", "method": {"name": "r²SCAN+rVV10, with Löwdin's projections of the states", "program": "our DFT code", "known_error": "In our tests on 61 crystals, our DFT code and VASP agreed within 0.05 eV on a centre and 1 point on a share nine times in ten, but another choice of orbitals often changes a share by 10 to 60% of itself, and typically moves a centre by 0.1 eV, or by 0.3 for an early metal's d and 0.7 for a metal's p."}, "notes": ["Our DFT code projects the states on free atoms' orbitals, made orthogonal by Löwdin's method, and our own script averages over energy, so counts and shares are approximate.", "A shell's centre is the mean energy of the middle 80% of its filled states, over all its element's atoms, and its marks are the means around their 10% and 90% points. Its count includes its share of the bonds, so a formally empty shell has one too.", "Energies are from the valence-band top, and states are counted down to −12 eV. A shell may have gaps between its marks, so its centre is a mean and needn't be a level. Weight in a distant band can pull a mark far out, and the centre too.", "The shares of the highest filled and the lowest empty state are means over any states that are degenerate with them. Those within 0.3 eV can differ, since a flatter band nearby can outweigh that state.", "The rest of the states lies in shells that aren't named, such as most elements' outer s, or in no orbital, as between the atoms.", "The remaining notes are on the crystal's structure and ground state.", "In a crystal of molecules, the gap in r²SCAN+rVV10 was typically 35 to 45% narrower than by G₀W₀ in our tests."], "caution": "Some of these results are doubtful; see the notes after them.", "values": {"filled_shells": {"C 2p": {"electrons_per_atom": 2.8, "centre_eV": -5.19, "lower_mark_eV": -9.5, "upper_mark_eV": -1.4}, "H 1s": {"electrons_per_atom": 0.7, "centre_eV": -6.19, "lower_mark_eV": -10.2, "upper_mark_eV": -3.3}, "N 2p": {"electrons_per_atom": 3.2, "centre_eV": -5.85, "lower_mark_eV": -10.6, "upper_mark_eV": -1.1}, "S 3p": {"electrons_per_atom": 4.1, "centre_eV": -2.4, "lower_mark_eV": -6.3, "upper_mark_eV": -0.5}}, "shares_within_0.3_eV_of_the_valence_band_top_percent": {"C 2p": 48, "N 2p": 32, "S 3p": 17, "H 1s": 1, "the rest": 1}, "shares_within_0.3_eV_of_the_conduction_band_bottom_percent": {"C 2p": 63, "S 3p": 17, "N 2p": 14, "H 1s": 1, "the rest": 5}, "shares_of_the_highest_filled_state_percent": {"C 2p": 60, "N 2p": 25, "S 3p": 13, "H 1s": 1, "the rest": 1}, "shares_of_the_lowest_empty_state_percent": {"C 2p": 64, "N 2p": 15, "S 3p": 15, "H 1s": 2, "the rest": 5}}, "structure": {"cell": {"a": 10.568, "b": 6.028, "c": 13.355, "beta": 112.44}, "sites": [["C", "2a", 0.0168, 0, 0.1242], ["C", "2a", 0.0299, 0.6248, 0.1892], ["C", "2a", 0.0888, 0.8332, 0.1952], ["C", "2a", 0.1054, 0.0346, 0.5558], ["C", "2a", 0.1004, 0.0837, 0.8882], ["C", "2a", 0.1128, 0.4581, 0.9532], ["C", "2a", 0.1334, 0.0321, 0.4612], ["C", "2a", 0.156, 0.2016, 0.6324], ["C", "2a", 0.1729, 0.2496, 0.96], ["C", "2a", 0.2133, 0.1948, 0.4406], ["C", "2a", 0.2323, 0.3677, 0.6098], ["C", "2a", 0.2633, 0.3673, 0.5156], ["C", "2a", 0.2696, 0.6261, 0.766], ["C", "2a", 0.3134, 0.2028, 0.0426], ["C", "2a", 0.3402, 0.5669, 0.52], ["C", "2a", 0.3493, 0.6772, 0.614], ["C", "2a", 0.392, 0.6511, 0.4439], ["C", "2a", 0.4184, 0.5367, 0.1957], ["H", "2a", 0.0434, 0.9034, 0.5691], ["H", "2a", 0.0622, 0.1626, 0.1281], ["H", "2a", 0.0861, 0.4947, 0.2444], ["H", "2a", 0.0929, 0.8981, 0.4038], ["H", "2a", 0.135, 0.2044, 0.7057], ["H", "2a", 0.1464, 0.9208, 0.8936], ["H", "2a", 0.1671, 0.5874, 0.0098], ["H", "2a", 0.1905, 0.8655, 0.2548], ["H", "2a", 0.1606, 0.6357, 0.7512], ["H", "2a", 0.2353, 0.1916, 0.3678], ["H", "2a", 0.3167, 0.7883, 0.7907], ["H", "2a", 0.3187, 0.5063, 0.8305], ["H", "2a", 0.3386, 0.0267, 0.046], ["H", "2a", 0.3923, 0.296, 0.026], ["H", "2a", 0.3931, 0.8371, 0.6433], ["H", "2a", 0.442, 0.8135, 0.46], ["H", "2a", 0.4801, 0.7855, 0.3072], ["N", "2a", 0.2866, 0.5589, 0.6678], ["N", "2a", 0.3802, 0.5385, 0.3581], ["N", "2a", 0.4316, 0.6356, 0.2896], ["S", "2a", 0.3332, 0.2796, 0.1788], ["S", "2a", 0.4827, 0.6515, 0.1121]], "relaxed_in": "r²SCAN+rVV10", "starting_structure": "a measured one from the Crystallography Open Database"}, "ground_state": {"method": "r²SCAN+rVV10", "program": "our DFT code", "energy_above_hull_meV_per_atom": 206, "magnetic_order": "none"}, "notes_on_the_results": {"notes": ["What a shell has below the lowest energy that is counted, as in the 2s bands of N, O and F, is left out, so its count can be short. That limit may run through a band here, so the marks and centres of H 1s and N 2p may depend on it."]}, "run_times": {"this_property": ["Our DFT code, r²SCAN+rVV10 single point with density of states (80 atoms, 36 k-points, 270-point k-mesh for the density of states): 5.3 min on 16 vCPUs (AMD EPYC)."]}}